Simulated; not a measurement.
{"formula": "YbIrF6", "space_group": "Fm-3m", "property": "effective masses", "method": {"name": "r²SCAN without spin–orbit coupling or phonons, as the bare bands' conductivity masses, averaged over each edge's carriers at 300 K", "program": "The DFT code and BoltzTraP2 26.3.1", "known_error": "Our tests don't cover masses that fail their checks, or that are from a gap under 0.1 eV."}, "notes": ["Carrier masses, by BoltzTraP2 on the DFT code's bands in r²SCAN without spin–orbit coupling, whose gap is 0.09 eV. They are averaged over the carriers in all of a band edge's valleys at 300 K, with one relaxation time, and over magnetic domains. Below, k is in the reciprocal axes of the conventional cell. The figures in these notes are only a guide, and aren't given as values.", "The remaining notes are on the crystal's structure and ground state.", "r²SCAN binds trivalent Yb too weakly, by about 0.6 eV for each Yb atom beyond its usual error, and divalent YbCl₂ by 0.4, in our tests against measurement. It also puts Yb's filled 4f levels too high, which narrows the gap of a compound of divalent Yb or closes it.", "The ground state's two gaps alone don't show whether spin–orbit coupling has inverted the bands.", "Beside the open 4f shell of trivalent Ce, Eu or Yb, the gap in r²SCAN usually opens at the 4f levels, and was 4 to 8 times too narrow in our tests on five oxides.", "r²SCAN can choose the wrong magnetic order, or give one to a crystal that really has none."], "caution": "Some of these results are doubtful; see the notes after them.", "values": {"electron_mass_mₑ": null, "hole_mass_mₑ": null}, "structure": {"cell": {"a": 8.28}, "sites": [["Yb", "4a", 0, 0, 0], ["Ir", "4b", 0.5, 0.5, 0.5], ["F", "24e", 0.2599, 0, 0]], "relaxed_in": "r²SCAN", "starting_structure": "a calculated one from the Alexandria database"}, "ground_state": {"method": "r²SCAN", "program": "dft", "energy_above_hull_meV_per_atom": 60, "magnetic_order": "ferromagnetic", "kind_of_order_is_decided_in_this_method": false}, "notes_on_the_results": {"notes": ["Electrons, whose edge lies at a point near k = (0.51, 0.23, 0.23): 34.0 mₑ in all directions. Their density-of-states mass, that of one band with both spins which would hold as many carriers as all their valleys do, is 23.3 mₑ. At the edge's own wavevector, the next band of its spin lies 3.09 eV higher. Among the states within 0.1 eV of the edge, that vertical distance falls to about 2.79 eV. The other spin's edge lies about 2.75 eV higher.", "Holes, whose edge lies at X: 9.79 mₑ in all directions. Their density-of-states mass, that of one band with both spins which would hold as many carriers as all their valleys do, is 16.3 mₑ. At the edge's own wavevector, the next band of its spin lies 0.01 eV lower. Among the states within 0.1 eV of the edge, that vertical distance falls to zero. The other spin's edge lies about 0.12 eV lower.", "With a gap under 0.1 eV the masses are unsure, since a slight error in the levels could close it, or change a light mass greatly.", "The remaining notes are on the crystal's structure and ground state.", "The magnetic order is undecided, since the lowest states are too close to rank with confidence.", "A distortion to a lower symmetry strains the crystal by up to 0.5% and shifts atoms by up to 0.01 Å, which is averaged out in the structure that is given."]}, "run_times": {"this_property": ["r²SCAN single point with band energies, 6 runs (8 atoms, 9×9×9 k-mesh, spin-polarised): from 10 s (bands at 1 k-point) to 38 s (bands at 280 k-points) on 16 vCPUs (Intel Xeon), summing to 2.5 min.", "BoltzTraP2, band interpolation and Boltzmann transport (8 atoms, 7 bands, 389 irreducible k-points): 10 s on 4 vCPUs (AMD EPYC).", "Together these used 40 vCPU-minutes."]}}